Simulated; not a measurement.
{"material": "amorphous Si₉₄Zr₆ oxide", "nominal_atomic_percent": {"O": 66.67, "Si": 31.33, "Zr": 2.0}, "how_its_cells_were_made": "The learned potential PET-MAD-S 1.6 cooled 6 melts of about 99 atoms (starting temperature 4200 to 4500 K) at 92 to 99 K/ps, with its pressure corrected to DFT's, to 45% of their starting temperature, and then to 300 K in a few ps. VASP, in r²SCAN+rVV10 without spin, then relaxed each glass's atoms and volume at 0 K. Springs kept the hot anions from pairing. So fast a quench leaves more disorder than a real glass has, and the composition may really crystallise or unmix.", "cell": "Number 3 of 6. One cell's values scatter about the glass's.", "atoms_in_the_cell": {"O": 66, "Si": 31, "Zr": 2}, "structure": {"method": "A learned potential's quench, last relaxed in r²SCAN+rVV10 by our DFT code.", "cubic_cell_side_angstrom": 11.326, "positions_angstrom": {"O": [[9.02, 9.97, 6.07], [8.4, 1.0, 6.54], [8.15, 9.62, 10.99], [0.98, 4.31, 11.03], [2.66, 8.46, 4.17], [4.1, 0.15, 6.51], [4.9, 9.36, 3.03], [3.46, 0.93, 9.07], [5.36, 2.39, 9.85], [2.22, 11.24, 11.19], [8.53, 6.57, 2.83], [3.57, 5.08, 10.94], [0.59, 4.15, 5.27], [2.05, 2.22, 6.55], [3.59, 1.34, 2.19], [2.95, 2.55, 11.31], [9.74, 5.3, 9.11], [4.58, 5.93, 1.93], [6.54, 10.61, 1.44], [0.16, 10.86, 1.57], [8.93, 0.27, 1.37], [7.38, 9.96, 3.91], [5.24, 4.89, 5.92], [0.99, 1.48, 9.37], [2.28, 3.65, 2.19], [3.93, 2.1, 4.77], [2.36, 7.06, 0.56], [7.93, 7.82, 5.17], [4.94, 3.41, 1.42], [2.54, 7.98, 9.35], [10.45, 0.36, 7.96], [3.13, 11.0, 4.04], [4.81, 7.38, 11.08], [10.38, 0.41, 10.65], [1.96, 8.7, 6.76], [9.63, 4.43, 1.55], [0.88, 9.06, 11.19], [4.65, 5.98, 8.21], [0.4, 4.0, 7.82], [3.77, 7.02, 6.03], [5.62, 0.49, 3.61], [5.99, 4.23, 3.55], [6.8, 8.32, 9.08], [6.97, 2.97, 5.79], [2.71, 4.75, 6.72], [9.2, 3.6, 7.09], [10.1, 6.21, 4.96], [7.73, 5.33, 5.09], [7.26, 0.76, 10.66], [1.76, 10.41, 8.71], [4.52, 2.55, 7.37], [9.07, 6.49, 0.13], [0.38, 5.43, 3.0], [2.91, 3.57, 9.07], [7.03, 5.13, 1.26], [4.23, 9.39, 8.06], [5.95, 0.11, 8.45], [11.01, 2.06, 1.42], [2.52, 9.62, 1.86], [10.04, 2.67, 9.35], [1.22, 6.66, 5.29], [9.37, 7.94, 9.32], [6.3, 9.8, 6.34], [7.42, 2.32, 8.44], [8.4, 10.31, 8.51], [0.22, 6.8, 10.21]], "Si": [[9.11, 11.06, 7.27], [10.45, 0.64, 0.96], [8.2, 9.04, 9.49], [3.44, 2.79, 1.51], [3.6, 1.74, 6.31], [2.1, 0.37, 9.66], [1.47, 7.67, 10.68], [4.08, 5.59, 6.74], [5.22, 10.6, 7.28], [8.6, 6.51, 4.46], [6.52, 1.36, 9.37], [6.48, 4.34, 5.08], [1.44, 3.76, 6.6], [0.23, 5.6, 4.56], [2.38, 7.69, 5.53], [2.54, 9.15, 8.16], [3.31, 9.6, 3.27], [7.74, 10.99, 0.44], [2.47, 3.94, 10.59], [4.08, 0.94, 3.66], [1.44, 10.22, 0.85], [8.59, 5.63, 1.46], [7.65, 9.39, 5.39], [6.14, 10.42, 2.98], [10.19, 3.94, 8.34], [4.05, 2.44, 8.92], [10.74, 1.22, 9.31], [9.92, 6.6, 10.07], [3.83, 6.36, 0.56], [5.68, 4.7, 2.04], [7.99, 2.52, 6.95]], "Zr": [[5.0, 7.62, 9.19], [0.29, 3.96, 1.6]]}}, "density": {"method": "The volume that VASP's r²SCAN+rVV10 gave after the learned potential's quench.", "known_error": "It was 4% from the measured density (root mean square) in 45 oxide glasses and dense films.", "g_per_cm3": 2.41}, "thermal_conductivity": {"method": "Calculated by the harmonic theory of Allen and Feldman, in r²SCAN+rVV10 without spin, by our plane-wave PAW DFT code. That relaxed the cell's atoms again at its volume, to 0.003 eV/Å, and found its force constants by perturbation theory, at 500 eV and Γ. They were interpolated to 4×4×4 wavevectors, with the long-ranged forces of the Born charges. A mode's diffusivity sums its couplings to the others by the heat flux, and we gave that sum's delta function a Gaussian's standard deviation of 1.5 meV, which is four spacings of the lower half of the modes. The modes have Bose–Einstein statistics, and the structure is frozen at every temperature. Anharmonicity, the long free paths of sound waves, any electrons' heat and a film's interfaces are left out.", "known_error": "It usually reads low, and it failed its check on films. For about 55 bulk oxide glasses at room temperature, it gave a median 0.8 of the measured value, and 0.65 to 1.1 for eight in ten. About a quarter of those were measured as diffusivities, which we multiplied by our own heat capacities. For 19 oxide and nitride films the median was 0.8 too, but that range was 0.5 to 1.6, and it predicted the changes between one laboratory's films no better than assuming none. In–Zn and In–Ga–Zn oxides read 0.45 to 0.75, and no oxide of Hf or Zr could be checked. Other temperatures are nearly unchecked, and the cold values can be much lower still, as Si₃N₄'s was at 100 K.", "cautions": ["Some of these results are doubtful; see the notes after them."], "at_300_k_w_per_m_k": 0.921, "along_x_y_and_z_at_300_k_w_per_m_k": [1.01, 0.889, 0.862], "by_temperature_w_per_m_k": {"100 K": 0.464, "150 K": 0.645, "200 K": 0.768, "250 K": 0.856, "300 K": 0.921, "400 K": 1.01, "500 K": 1.07, "600 K": 1.1}, "notes_on_the_results": {"cautions": ["In this cell, some interpolated modes away from Γ are imaginary, and are left out."]}}, "dielectric_response": {"method": "Perturbation theory in r²SCAN+rVV10 by our DFT code, on a shifted 2×2×2 mesh, with the ions' part from the harmonic modes at Γ. One soft mode can dominate that part in a cell.", "known_error": "These weren't themselves checked against measurements. In 356 oxide cells both constants were a median 2% above those of a method in VASP, whose static constant erred by about 25% against measured oxides. That one was 1.6 to 1.8 times too high for five of nine films with much La or Zr, and only 0.4 to 0.6 of the four highest measured constants, those of Nb₂O₅, SrTa₂O₆, LaLuO₃ and a bismuth borate.", "electronic_dielectric_constant": 2.27, "static_dielectric_constant": 4.34, "mean_born_charges_e": {"O": -1.67, "Si": 3.29, "Zr": 4.15}}, "run_times": ["r²SCAN+rVV10 relaxation, perturbation theory with a field and Allen–Feldman sums in our DFT code (99 atoms): 400 s on 16 vCPUs (AMD EPYC)."]}